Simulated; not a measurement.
{"formula": "PbMn7O12", "space_group": "Im-3", "property": "magnetocrystalline anisotropy and orbital moments", "method": {"name": "r²SCAN with spin–orbit coupling, by second variation with a local stand-in for r²SCAN's exchange–correlation kernel in the spins' response", "program": "dft", "known_error": "On 20 ferromagnetic metals in our tests, given their measured structures and orders, it had the measured easy direction for 15 and the anisotropy constant within a factor of two for 10, but another order can reverse its sign."}, "notes": ["These values belong to the calculated collinear order, which may well not be the real one, and another order would have others.", "The finest k-mesh has 216 points, with 119 empty bands and a smearing of 0.1 eV.", "By its cubic symmetry the crystal has no anisotropy of second order.", "An element's sites are numbered as they come in the structure.", "The remaining notes are on the crystal's structure and ground state.", "r²SCAN+U can choose the wrong magnetic order, or give one to a crystal that really has none."], "caution": "The crystal's structure or ground state is in some doubt; see the notes after the results.", "structure": {"cell": {"a": 7.448}, "sites": [["Pb", "2a", 0, 0, 0], ["Mn", "6b", 0, 0.5, 0.5], ["Mn", "8c", 0.25, 0.25, 0.25], ["O", "24g", 0, 0.1813, 0.3141]], "relaxed_in": "r²SCAN+U (U = 1.7 eV on Mn)", "starting_structure": "a calculated one from the Materials Project"}, "values": {"anisotropy_constant_MJ_per_m3": null}, "ground_state": {"method": "r²SCAN+U", "program": "dft", "energy_above_hull_meV_per_atom": 17, "magnetic_order": "ferromagnetic", "kind_of_order_is_decided_in_this_method": false}, "notes_on_the_results": {"notes": ["None of the figures below is given as a value, since it is an oxide or a halide that comes out as a metal, which is often false and then spoils the anisotropy.", "Spin–orbit coupling is added to the collinear state by second variation. In r²SCAN the spin moments within atomic spheres are Mn1 3.37, Mn2 3.26 μB. This calculation leaves out the U, so its moments and gap differ from the ground state's. The net spin moment gives μ₀M = 1.52 T.", "Orbital moments within atomic spheres, in second variation, with the spins along a, and positive where parallel to the atom's spin: Pb −0.002; Mn1 −0.010; Mn2 −0.013 μB.", "The remaining notes are on the crystal's structure and ground state.", "The Mn ions lie on a symmetry axis and, by a rough count from the net moment, may have their d level partly filled, and no run started from a Jahn–Teller distortion that alternates from ion to ion. So r²SCAN+U could have missed a gap that needs such a distortion, or an order of the orbitals or charges.", "The crystal comes out as a metal with its U, which suits insulators: a U favours moments, and an order of charges or orbitals that would open a gap can be missed."]}, "run_times": {"this_property": ["r²SCAN single point with force-theorem magnetic anisotropy (20 atoms, 6×6×6 k-mesh, spin-polarised): 47 s on 16 vCPUs (AMD EPYC)."]}}